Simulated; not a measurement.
{"material": "amorphous Zn₇₄In₁₃W₁₃ oxide", "family": "amorphous oxide semiconductors", "design": {"base": "Zn", "second": "W", "second_percent": 13, "third": "In", "third_percent": 13, "fourth": null, "fourth_percent": 0}, "nominal_atomic_percent": {"In": 5.59, "O": 56.99, "W": 5.59, "Zn": 31.83}, "method": "One cell of this glass, which learned potentials quenched from the melt and DFT then relaxed. One cell's values scatter about the glass's. Springs kept the hot anions from pairing. So fast a quench leaves more disorder than a real glass has, and the composition may really crystallise or unmix. VASP then calculated the cells in r²SCAN+rVV10 at one k-point, without spin. A cell counts as relaxed if no force is over 0.15 eV/Å. A learned potential proposes how the ions follow a strain or a field, and directions in which it slides are pinned. That can leave one cell's modulus a fifth too high. The moduli are Voigt's averages, an upper bound. Neighbours are counted within 1.32 times the cation's usual distance to its three nearest anions, and their means are over the cations. The mean bond length averages each kind of bond's median. The formation energy is from the elements' crystals and molecules, whose runs had their own cutoff and k-meshes, with no correction. The electrons' responses are plain r²SCAN's. ε∞ is from our DFT code, by perturbation theory on a 3×3×3 mesh, with the cells as VASP had relaxed them. The ions' part of κ is VASP's, with Born charges from a finite field at one k-point. The spectrum is VASP's, of independent electrons on a 3×3×3 mesh, with the empty bands raised by HSE06's shift. Tauc's line is fitted where α is 30,000 to 200,000 per cm, and no gap is given where it ends well below the cells' lowest transitions. The index is at 633 nm, from our DFT code's ε∞, with that spectrum's dispersion.", "check_against_measurements": {"summary": "Against measurements on dense films and bulk glasses of oxides and oxynitrides, this method's mean error, and its root-mean-square error in a change, were: density 1% low and 5% (45 cases); Young's modulus 18% low and 21% (29 cases); index 1% high and 3% (34 cases); dielectric constant κ 3% low and 37% (76 cases); Tauc gap 13% low and 23% (31 cases, and 1 with no value). Over amorphous materials of all sorts, they were 1% high and 2% for 50 bond lengths, and 1% high and 13% for 53 coordination numbers. No formation energy or thermal conductivity was compared. Those cases had ε∞ from VASP's finite field at one k-point, so the index and κ with our DFT code's ε∞ haven't been compared with measurements.", "properties": {"density": {"bar": "met", "least_change_taken_as_resolved": "12%"}, "Young's modulus": {"bar": "missed, with an error in a change of 21% (23% among films), against a bar of 11% and 64% for predicting no change", "least_change_taken_as_resolved": "26%"}, "refractive index": {"bar": "missed, with an error in a change of 4.1% among films, against a bar of 3.5% and 19% for predicting no change", "least_change_taken_as_resolved": "7%"}, "dielectric constant κ": {"bar": "missed, with an error in a change of 37% (45% among films), against a bar of 15% and 90% for predicting no change", "least_change_taken_as_resolved": "57%"}, "mean bond length": {"bar": "missed, with an error in a change of 2.7% among films, against a bar of 2% and 22% for predicting no change", "least_change_taken_as_resolved": "4%"}, "mean coordination number": {"bar": "missed, with an error in a change of 13% (15% among films), against a bar of 10% and 69% for predicting no change", "least_change_taken_as_resolved": "17%"}}}, "atoms_in_the_cell": {"In": 6, "O": 55, "W": 5, "Zn": 31}, "density_g_per_cm3": 6.066, "youngs_modulus_gpa": 87.498, "mean_coordination": 4.5, "mean_bond_length_angstrom": 1.988, "formation_energy_ev_per_atom": -1.734, "static_dielectric_constant": 12.745, "refractive_index": 2.089, "bulk_modulus_gpa": 105.237, "shear_modulus_gpa": 32.135, "electronic_dielectric_constant": 4.139, "hse06_gap_between_levels_at_gamma_ev": 2.969, "failures": [], "structure_from_the_learned_potential": {"cubic_cell_side_angstrom": 10.78, "positions_angstrom": {"In": [[4.155, 8.318, 0.822], [6.661, 10.532, 0.577], [4.116, 4.251, 7.996], [2.561, 1.728, 6.789], [10.093, 10.735, 7.205], [8.219, 0.299, 3.993]], "O": [[7.823, 7.712, 5.636], [6.264, 10.702, 4.695], [1.79, 5.74, 4.958], [1.947, 0.083, 2.799], [0.413, 7.999, 3.462], [0.019, 5.856, 7.838], [0.004, 9.659, 8.843], [1.104, 0.265, 6.247], [7.066, 5.285, 3.053], [2.247, 8.371, 7.856], [2.156, 4.082, 2.045], [5.003, 8.18, 9.672], [5.966, 7.193, 1.343], [10.406, 8.509, 6.08], [4.913, 10.105, 1.706], [7.378, 3.303, 5.124], [9.945, 3.568, 5.62], [7.94, 9.145, 10.654], [4.969, 4.69, 1.354], [5.509, 8.981, 6.966], [9.424, 3.938, 2.242], [8.309, 4.193, 7.78], [3.18, 8.232, 4.961], [7.264, 0.94, 2.182], [10.039, 1.043, 0.331], [1.861, 2.56, 4.865], [2.907, 5.616, 9.692], [9.881, 1.277, 3.138], [9.111, 6.979, 1.962], [3.758, 0.162, 5.596], [8.757, 9.1, 3.699], [9.148, 1.079, 5.686], [7.545, 7.173, 8.378], [6.997, 1.758, 7.192], [1.062, 6.407, 1.345], [3.26, 0.39, 8.432], [5.253, 3.255, 9.38], [9.592, 1.915, 8.022], [4.494, 2.81, 6.404], [7.773, 2.689, 10.619], [10.671, 9.313, 1.15], [10.128, 7.215, 10.081], [5.762, 0.436, 9.636], [2.526, 9.345, 0.123], [2.233, 3.337, 8.072], [7.647, 5.595, 10.467], [10.569, 4.227, 10.242], [5.612, 7.527, 3.989], [9.588, 6.064, 4.665], [4.51, 2.247, 3.448], [8.19, 9.811, 7.536], [3.269, 1.831, 0.554], [4.429, 5.087, 4.096], [3.55, 6.859, 2.221], [4.457, 6.097, 7.228]], "W": [[10.498, 7.536, 1.011], [8.477, 2.817, 6.683], [5.498, 6.183, 2.842], [9.762, 7.876, 4.534], [7.233, 8.386, 7.134]], "Zn": [[0.382, 4.238, 1.351], [8.689, 4.384, 4.052], [2.18, 7.263, 3.552], [4.055, 1.677, 9.679], [4.759, 9.853, 8.647], [9.174, 5.468, 9.142], [5.395, 3.477, 4.768], [6.805, 2.0, 9.1], [0.064, 1.887, 4.704], [8.304, 5.269, 1.42], [0.225, 5.241, 6.016], [3.023, 5.444, 0.829], [2.39, 4.199, 3.964], [3.922, 3.08, 1.77], [2.912, 1.094, 4.029], [4.899, 9.203, 4.924], [0.38, 7.74, 8.127], [1.249, 4.72, 9.028], [6.943, 7.459, 10.321], [0.301, 0.352, 1.92], [5.46, 0.662, 3.037], [6.302, 4.181, 10.746], [2.97, 0.108, 1.201], [3.562, 6.406, 5.628], [1.945, 9.874, 9.173], [3.601, 7.163, 8.639], [8.768, 2.135, 1.565], [9.71, 2.527, 9.87], [9.598, 10.074, 10.327], [5.473, 1.067, 6.13], [2.302, 9.484, 6.152]]}}, "structure_relaxed_by_dft": {"cubic_cell_side_angstrom": 10.732, "positions_angstrom": {"In": [[4.151, 8.261, 0.815], [6.623, 10.473, 0.586], [4.084, 4.244, 7.979], [2.543, 1.728, 6.764], [10.032, 10.675, 7.157], [8.174, 0.3, 3.963]], "O": [[7.824, 7.704, 5.596], [6.24, 10.638, 4.685], [1.787, 5.724, 4.957], [1.922, 0.05, 2.813], [0.406, 7.958, 3.374], [10.73, 5.847, 7.798], [0.005, 9.616, 8.791], [1.088, 0.278, 6.21], [7.054, 5.248, 3.042], [2.245, 8.325, 7.813], [2.15, 4.051, 2.047], [5.015, 8.146, 9.628], [5.953, 7.174, 1.352], [10.383, 8.513, 6.003], [4.878, 10.052, 1.711], [7.337, 3.256, 5.082], [9.899, 3.542, 5.596], [7.911, 9.101, 10.619], [4.955, 4.668, 1.365], [5.467, 8.904, 6.934], [9.394, 3.911, 2.239], [8.243, 4.198, 7.73], [3.154, 8.199, 4.925], [7.209, 0.953, 2.169], [10.005, 1.055, 0.313], [1.857, 2.563, 4.851], [2.923, 5.583, 9.63], [9.833, 1.279, 3.124], [9.063, 6.945, 1.962], [3.738, 0.158, 5.583], [8.697, 9.061, 3.618], [9.086, 1.062, 5.662], [7.56, 7.082, 8.329], [6.952, 1.742, 7.168], [1.082, 6.367, 1.304], [3.231, 0.392, 8.393], [5.219, 3.235, 9.348], [9.563, 1.917, 7.98], [4.469, 2.801, 6.402], [7.738, 2.687, 10.572], [10.635, 9.304, 1.134], [10.078, 7.206, 10.048], [5.73, 0.417, 9.595], [2.507, 9.263, 0.125], [2.197, 3.333, 8.03], [7.604, 5.564, 10.42], [10.51, 4.239, 10.203], [5.607, 7.487, 4.007], [9.553, 6.039, 4.636], [4.482, 2.244, 3.452], [8.136, 9.751, 7.551], [3.23, 1.805, 0.564], [4.404, 5.068, 4.092], [3.548, 6.818, 2.218], [4.498, 6.068, 7.193]], "W": [[10.467, 7.523, 1.031], [8.428, 2.8, 6.655], [5.485, 6.149, 2.845], [9.707, 7.851, 4.474], [7.199, 8.318, 7.112]], "Zn": [[0.389, 4.217, 1.35], [8.659, 4.36, 4.036], [2.165, 7.22, 3.529], [4.033, 1.664, 9.645], [4.729, 9.811, 8.58], [9.104, 5.483, 9.07], [5.375, 3.466, 4.776], [6.775, 1.978, 9.069], [0.07, 1.873, 4.688], [8.28, 5.231, 1.406], [0.22, 5.206, 5.986], [2.994, 5.421, 0.824], [2.415, 4.191, 3.96], [3.907, 3.06, 1.767], [2.892, 1.093, 4.009], [4.872, 9.159, 4.893], [0.373, 7.712, 8.103], [1.227, 4.723, 8.984], [6.933, 7.419, 10.287], [0.301, 0.378, 1.906], [5.42, 0.658, 3.041], [6.265, 4.161, 10.706], [2.94, 0.077, 1.209], [3.549, 6.397, 5.625], [1.928, 9.835, 9.137], [3.614, 7.144, 8.587], [8.718, 2.135, 1.556], [9.686, 2.541, 9.82], [9.551, 10.043, 10.273], [5.448, 1.053, 6.11], [2.271, 9.439, 6.114]]}}, "run_times": ["r²SCAN response to a field in our DFT code, 4 runs (97 to 103 atoms): 28 to 36 s each on one H100."]}